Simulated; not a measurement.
{"material": "amorphous SiO₂/largely crystalline HfO₂ with an oxide layer of 75% Sm and 25% Ga", "family": "dipole layers between amorphous silica and largely crystalline hafnia", "design": {"dopant": "Sm", "codopant": "Ga", "share": 25}, "added_cations_1e14_per_cm2": {"Ga": 1.81, "Sm": 5.44}, "method": "Learned potentials made this structure. NEP89 quenched the two films, and PET-MAD relaxed them, and then, with every mass set to 25 u, melted the middle of the stack at 5000 K, held it at 3200 K for 4.5 ps, cooled it to 1400 K in 9 ps and then to 100 K, and relaxed it. r²SCAN in our DFT code at 500 eV (PAW, Γ point, dipole correction) then relaxed it for up to 12 steps, towards 0.12 eV/Å. Atoms tagged 0 stayed where the potentials put them, and those tagged 2 moved as one body. The undoped stacks' and crystalline oxides' values were calculated beforehand in our DFT code, with the same PAW files. A threshold shift is the vacuum step of a blank, which is the same stack with a layer of HfO₂, less this stack's. The learned potential is poor for open 4f shells, so it melted Y in place of Sm, and only the DFT relaxation tells the two apart. There Sm is trivalent, with its 4f electrons held in the core, so their levels are left out of the gap.", "check_against_measurements": "This method missed its check: for six elements, differences between mean shifts were 0.32 V off, where 0.25 was allowed and predicting no change gives 0.44. That supports a large change's direction, and not its size. The other quantities are unchecked. No measured shift was compared for Ga. No measured shift was compared for Sm.", "limits": "There is no silicon channel, gate metal or fixed charge, and the layer was put at the interface by hand. The potentials have no explicit long-range electrostatics. PET-MAD's energies favour large dipoles more than r²SCAN's do, so it probably exaggerates differences between layers. The slab's free faces can set its gap. The melt's height is fixed by an assumed volume for each oxide, which the added thickness mostly repeats.", "note": "This is one small glass. Its step scatters from glass to glass by 0.6 to 1.2 V, depending on the layer, so only the mean of many is a prediction. A state's shares are as our DFT code divides it among the atoms, and another division would give other shares.", "caution": "Some of these results are doubtful; see the notes after them.", "zero_of_the_shifts": "The blank only adds HfO₂ to HfO₂, which should shift nothing, yet its vacuum step lies 0.26 ± 0.05 V from that of the stack with no layer, for an unknown cause. So the zero of these shifts is unsure by about that much, and those from the blank were mostly more negative than the measured ones.", "threshold_shift_of_all_cells_V": {"mean": -0.354, "standard_error": 0.072, "cells": 126, "mean_from_the_stack_with_no_layer": -0.102}, "r2SCAN": {"vacuum_step_hafnia_less_silica_eV": -0.812, "slab_gap_eV": 4.507, "highest_filled_state_shares": {"O": 0.95, "Si": 0.0, "Hf": 0.04, "Sm": 0.0, "Ga": 0.0}, "lowest_empty_state_shares": {"O": 0.58, "Si": 0.04, "Hf": 0.15, "Sm": 0.18, "Ga": 0.05}, "threshold_shift_V": 0.265, "largest_force_left_eV_per_angstrom": 0.099, "dopants": {"Ga": {"effective_coordination_number": 4.12, "oxygen_bond_angstrom": 1.862, "share_of_its_oxygens_on_Si": 0.33, "share_of_its_oxygens_on_Hf": 0.44}, "Sm": {"effective_coordination_number": 5.07, "oxygen_bond_angstrom": 2.31, "share_of_its_oxygens_on_Si": 0.38, "share_of_its_oxygens_on_Hf": 0.48}}, "Si_O_Si_bridges": 44, "oxygens_on_one_Si": 8, "O_O_bonds": 0}, "structure_from_the_learned_potentials": {"cell_angstrom": [10.5, 10.5, 29.0], "elements": "O O Si Si O O O O O Si O O O Si Si Si O O Si O Si O O Si O Si O Si O O O O O O O Si Si O Si O Si Si Si O O O Si Si O Si O O O O Si O O Si O O O O O O Si O O O O O Si O Hf O O O O Hf Hf Hf O O O O O Hf O Hf O Hf O O O O Hf Hf O O Hf O O O Hf Hf Hf O O O O Hf O O Hf O O Hf Hf O O O O O O O O Hf O Hf O O O O Hf O O O Hf Hf O Hf O O Hf O O O Sm Sm O Sm O O O O O Sm Ga O Ga O Sm Sm O O", "tags": "01011100010100111110101100111011011000000010000101000001101110110101001122121222111121212111222212121112122211222112112212211112111212212221121211111111111111111111", "positions_angstrom": [[4.548, 9.423, 6.205], [9.846, 3.561, 9.233], [1.286, 8.733, 8.814], [0.472, 2.484, 9.686], [4.742, 9.979, 12.594], [3.726, 0.164, 10.314], [8.358, 1.677, 8.375], [8.595, 7.397, 7.669], [8.01, 4.345, 7.48], [4.436, 6.477, 10.216], [7.079, 8.586, 5.716], [10.358, 1.354, 10.645], [4.397, 6.359, 8.592], [4.321, 5.8, 7.096], [3.812, 9.353, 11.349], [6.308, 10.187, 13.106], [8.839, 8.712, 9.912], [7.834, 5.051, 12.337], [8.992, 6.065, 11.743], [0.946, 1.65, 8.357], [9.35, 7.366, 9.112], [2.76, 8.645, 8.127], [5.931, 1.335, 9.608], [3.875, 4.533, 13.847], [8.089, 6.135, 5.489], [7.242, 4.876, 6.136], [7.257, 9.818, 11.821], [4.317, 1.576, 9.692], [6.515, 9.119, 14.331], [6.336, 0.711, 5.233], [4.352, 8.075, 10.503], [3.226, 5.485, 10.719], [6.229, 2.314, 7.273], [6.269, 6.594, 13.771], [2.772, 3.994, 12.745], [0.662, 1.818, 6.746], [0.393, 9.435, 6.139], [3.767, 2.085, 8.207], [6.037, 2.273, 5.675], [2.039, 2.406, 6.171], [8.977, 3.139, 7.944], [6.831, 1.205, 8.273], [0.592, 0.088, 11.344], [0.237, 0.528, 5.84], [6.647, 10.227, 7.652], [4.456, 2.57, 5.534], [3.451, 2.866, 6.79], [8.594, 8.994, 11.493], [1.895, 8.942, 5.698], [2.928, 3.91, 11.123], [9.952, 2.892, 6.662], [6.951, 3.549, 5.164], [3.434, 4.455, 7.072], [9.718, 8.455, 5.546], [8.378, 7.651, 6.081], [4.079, 2.846, 10.689], [1.598, 3.384, 10.4], [3.227, 8.516, 6.553], [9.908, 9.731, 12.096], [10.404, 5.796, 12.408], [1.603, 0.674, 12.416], [3.613, 6.975, 6.225], [5.337, 4.313, 13.136], [5.736, 5.999, 11.088], [6.135, 9.835, 6.155], [8.939, 6.145, 10.108], [0.512, 7.299, 8.991], [8.447, 7.559, 12.262], [0.296, 9.447, 7.752], [5.799, 5.492, 6.529], [6.275, 5.511, 12.56], [1.239, 9.591, 10.184], [1.42, 0.138, 22.307], [5.254, 8.892, 21.828], [9.086, 5.459, 17.796], [0.051, 0.142, 23.78], [3.765, 8.93, 18.485], [9.257, 1.888, 23.407], [1.419, 7.138, 22.306], [9.257, 8.886, 23.41], [9.236, 7.081, 19.802], [6.838, 7.207, 16.356], [3.879, 1.112, 18.377], [9.093, 0.089, 19.838], [5.3, 7.141, 23.786], [7.728, 7.15, 18.308], [8.111, 0.138, 23.835], [5.142, 5.26, 19.759], [2.531, 1.888, 22.023], [10.397, 5.347, 19.618], [4.114, 3.729, 19.18], [9.825, 2.761, 15.052], [0.052, 7.141, 23.78], [8.111, 3.638, 23.834], [4.004, 8.887, 23.411], [6.668, 7.138, 22.312], [6.511, 5.403, 18.306], [0.004, 5.394, 21.822], [2.812, 10.323, 17.395], [7.779, 1.888, 22.024], [1.485, 3.0, 17.262], [9.151, 8.753, 17.963], [7.709, 3.779, 18.277], [1.419, 3.638, 22.306], [5.298, 8.793, 19.748], [8.111, 7.137, 23.836], [5.3, 0.14, 23.784], [7.78, 5.389, 22.023], [6.788, 1.86, 18.181], [5.186, 1.991, 19.57], [7.782, 8.887, 22.024], [5.3, 3.64, 23.786], [4.003, 5.388, 23.412], [1.223, 7.264, 20.192], [1.133, 3.601, 20.211], [4.004, 1.887, 23.413], [7.983, 0.108, 18.172], [6.659, 9.003, 18.285], [0.005, 8.892, 21.823], [5.253, 5.393, 21.828], [6.534, 7.185, 20.125], [0.051, 3.639, 23.778], [2.859, 3.639, 23.834], [3.989, 6.911, 19.886], [9.643, 1.678, 17.889], [0.049, 1.952, 19.732], [6.491, 3.612, 20.176], [6.669, 0.137, 22.312], [6.069, 0.155, 20.19], [9.193, 3.644, 19.655], [3.783, 9.584, 15.84], [2.859, 0.138, 23.834], [2.519, 7.247, 18.58], [0.004, 1.893, 21.821], [2.533, 8.888, 22.02], [1.156, 0.197, 20.072], [9.256, 5.388, 23.408], [6.668, 3.638, 22.312], [5.253, 1.893, 21.828], [2.362, 4.636, 16.593], [1.259, 0.408, 16.032], [2.858, 7.138, 23.833], [10.372, 8.923, 19.675], [2.532, 5.388, 22.022], [1.258, 8.842, 17.936], [3.667, 3.809, 15.261], [7.817, 1.885, 15.182], [10.254, 9.05, 16.048], [7.682, 3.749, 16.271], [9.437, 5.023, 15.586], [9.268, 7.244, 15.062], [2.668, 8.676, 12.309], [8.501, 0.074, 16.183], [1.332, 5.617, 18.205], [6.571, 1.162, 13.628], [1.546, 6.789, 13.42], [7.558, 7.628, 14.643], [3.549, 6.379, 17.014], [0.282, 1.972, 16.381], [1.091, 5.367, 15.307], [2.508, 10.153, 14.02], [4.808, 7.512, 15.529], [3.604, 6.149, 14.062], [1.302, 8.502, 14.644]]}, "structure_after_r2SCAN": {"cell_angstrom": [10.5, 10.5, 29.0], "elements": "O O Si Si O O O O O Si O O O Si Si Si O O Si O Si O O Si O Si O Si O O O O O O O Si Si O Si O Si Si Si O O O Si Si O Si O O O O Si O O Si O O O O O O Si O O O O O Si O Hf O O O O Hf Hf Hf O O O O O Hf O Hf O Hf O O O O Hf Hf O O Hf O O O Hf Hf Hf O O O O Hf O O Hf O O Hf Hf O O O O O O O O Hf O Hf O O O O Hf O O O Hf Hf O Hf O O Hf O O O Sm Sm O Sm O O O O O Sm Ga O Ga O Sm Sm O O", "tags": "01011100010100111110101100111011011000000010000101000001101110110101001122121222111121212111222212121112122211222112112212211112111212212221121211111111111111111111", "positions_angstrom": [[4.548, 9.423, 6.205], [9.86, 3.583, 9.214], [1.286, 8.733, 8.814], [0.463, 2.493, 9.685], [4.837, 9.975, 12.398], [3.75, 0.123, 10.165], [8.358, 1.677, 8.375], [8.595, 7.397, 7.669], [8.01, 4.345, 7.48], [4.477, 6.414, 10.199], [7.079, 8.586, 5.716], [10.262, 1.356, 10.58], [4.397, 6.359, 8.592], [4.321, 5.8, 7.096], [3.899, 9.33, 11.188], [6.406, 10.329, 12.799], [8.928, 8.728, 9.817], [7.896, 5.043, 12.302], [9.038, 6.06, 11.706], [0.946, 1.65, 8.357], [9.373, 7.346, 9.08], [2.76, 8.645, 8.127], [5.947, 1.362, 9.608], [3.999, 4.575, 13.848], [8.089, 6.135, 5.489], [7.242, 4.876, 6.136], [7.309, 9.887, 11.505], [4.333, 1.576, 9.664], [6.747, 9.319, 14.021], [6.336, 0.711, 5.233], [4.483, 8.016, 10.458], [3.241, 5.457, 10.724], [6.229, 2.314, 7.273], [6.356, 6.737, 13.539], [2.883, 3.976, 12.775], [0.662, 1.818, 6.746], [0.393, 9.435, 6.139], [3.767, 2.085, 8.207], [6.037, 2.273, 5.675], [2.039, 2.406, 6.171], [8.977, 3.139, 7.944], [6.831, 1.205, 8.273], [0.572, 0.132, 11.274], [0.237, 0.528, 5.84], [6.647, 10.227, 7.652], [4.456, 2.57, 5.534], [3.451, 2.866, 6.79], [8.646, 9.03, 11.364], [1.895, 8.942, 5.698], [2.941, 3.878, 11.151], [9.952, 2.892, 6.662], [6.951, 3.549, 5.164], [3.434, 4.455, 7.072], [9.718, 8.455, 5.546], [8.378, 7.651, 6.081], [4.07, 2.802, 10.7], [1.586, 3.365, 10.449], [3.227, 8.516, 6.553], [9.929, 9.742, 12.071], [10.391, 5.777, 12.485], [1.599, 0.815, 12.25], [3.613, 6.975, 6.225], [5.474, 4.306, 13.158], [5.789, 5.865, 10.986], [6.135, 9.835, 6.155], [8.989, 6.124, 10.079], [0.512, 7.299, 8.991], [8.465, 7.589, 12.126], [0.296, 9.447, 7.752], [5.799, 5.492, 6.529], [6.332, 5.511, 12.49], [1.222, 9.62, 10.146], [1.518, 0.537, 21.841], [5.352, 9.291, 21.362], [9.229, 5.818, 17.435], [0.149, 0.541, 23.314], [3.781, 9.328, 18.199], [9.354, 2.287, 22.941], [1.517, 7.537, 21.84], [9.354, 9.285, 22.944], [9.33, 7.483, 19.408], [7.129, 7.487, 15.97], [3.926, 1.519, 18.104], [9.21, 0.488, 19.369], [5.398, 7.54, 23.32], [7.868, 7.503, 17.914], [8.209, 0.537, 23.369], [5.212, 5.696, 19.233], [2.629, 2.287, 21.557], [10.469, 5.726, 19.218], [4.153, 4.191, 18.476], [10.02, 2.983, 14.61], [0.15, 7.54, 23.314], [8.209, 4.038, 23.368], [4.102, 9.286, 22.945], [6.766, 7.537, 21.846], [6.644, 5.771, 17.857], [0.102, 5.793, 21.357], [2.846, 10.739, 17.138], [7.877, 2.287, 21.558], [1.518, 3.01, 17.288], [9.21, 9.143, 17.562], [7.844, 4.137, 17.83], [1.517, 4.037, 21.84], [5.394, 9.172, 19.31], [8.209, 7.536, 23.371], [5.398, 0.539, 23.318], [7.878, 5.788, 21.557], [6.829, 2.253, 17.716], [5.321, 2.365, 19.135], [7.88, 9.286, 21.558], [5.398, 4.039, 23.32], [4.101, 5.787, 22.946], [1.306, 7.651, 19.762], [1.253, 4.027, 19.782], [4.102, 2.286, 22.947], [8.022, 0.484, 17.759], [6.692, 9.335, 17.802], [0.103, 9.292, 21.357], [5.351, 5.792, 21.363], [6.611, 7.546, 19.667], [0.149, 4.038, 23.312], [2.957, 4.038, 23.368], [4.07, 7.324, 19.558], [9.579, 2.12, 17.436], [0.226, 2.379, 19.188], [6.497, 4.031, 19.703], [6.767, 0.536, 21.846], [6.24, 0.553, 19.694], [9.292, 3.997, 19.259], [4.004, 10.036, 15.707], [2.957, 0.537, 23.369], [2.612, 7.61, 18.217], [0.102, 2.292, 21.355], [2.631, 9.288, 21.554], [1.286, 0.589, 19.565], [9.354, 5.787, 22.942], [6.766, 4.038, 21.846], [5.351, 2.292, 21.362], [2.694, 4.649, 16.774], [1.384, 0.748, 15.646], [2.956, 7.537, 23.367], [10.461, 9.328, 19.235], [2.629, 5.788, 21.556], [1.323, 9.181, 17.549], [3.868, 3.883, 15.286], [7.869, 2.242, 14.699], [10.348, 9.39, 15.631], [7.854, 4.135, 15.845], [9.747, 5.265, 15.127], [9.524, 7.532, 14.613], [2.718, 8.74, 12.122], [8.527, 0.437, 15.782], [1.482, 5.922, 17.899], [6.563, 1.354, 13.158], [1.733, 6.882, 13.336], [7.758, 7.783, 14.23], [3.829, 6.557, 16.909], [0.361, 2.266, 16.03], [1.462, 5.36, 15.283], [2.786, 10.388, 13.812], [4.988, 7.781, 15.331], [3.81, 6.2, 13.918], [1.73, 8.62, 14.625]]}, "notes_on_the_results": {"known_limit": "Where our DFT code holds a lanthanide's 4f shell in the core, it uses pslibrary's PAW files with an added f projector. That projector was set by agreement with VASP, so a repeat in VASP isn't wholly independent. "}, "run_times": ["melt and quench of 2 cells with the learned potential PET-MAD, 64 runs (164 atoms): 3,313 to 5,301 s each on 4 vCPUs (AMD EPYC, Intel Xeon).", "r²SCAN relaxation in our DFT code, 128 runs (164 atoms): 157 to 1,051 s each on 16 vCPUs (AMD EPYC, Intel Xeon).", "HSE06 single point in our DFT code, 4 runs (164 atoms): 526 to 1,251 s each on 16 vCPUs (AMD EPYC, Intel Xeon)."]}